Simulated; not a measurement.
{"material": "amorphous B₅₅C₂₈N₁₇ at 2.530 g/cm³", "nominal_atomic_percent": {"B": 55.0, "C": 28.0, "N": 17.0}, "how_its_cells_were_made": "Learned potentials (NEPs) cooled 6 melts of about 100 atoms (starting temperature 3600 to 4200 K) at 7.9 to 140 K/ps, at the stated density. Of several coolings of each, the amorphous one of lowest energy was annealed by the learned potential PET-MAD. The amorphous ones were 6 from NEP89. VASP, in r²SCAN+rVV10 without spin, then relaxed each glass's atoms at 0 K. Springs hindered gas molecules from forming while it was hot. The density is an input. So fast a quench leaves far more dangling bonds than a real film has, and the composition may really crystallise or unmix.", "cell": "Number 5 of 6. One cell's values scatter about the glass's.", "atoms_in_the_cell": {"B": 55, "C": 28, "N": 17}, "structure": {"method": "A learned potential's quench, last relaxed in r²SCAN+rVV10 by our DFT code.", "cubic_cell_side_angstrom": 9.155, "positions_angstrom": {"B": [[6.59, 5.1, 5.15], [3.57, 6.87, 4.2], [3.99, 2.06, 6.54], [3.51, 8.81, 0.85], [3.31, 4.39, 7.78], [1.64, 6.26, 5.34], [7.81, 4.2, 7.23], [6.56, 5.4, 2.24], [3.96, 1.98, 0.19], [5.4, 3.78, 3.94], [8.05, 6.91, 1.07], [4.29, 6.63, 6.37], [0.83, 2.72, 1.94], [5.95, 7.08, 5.64], [4.03, 8.9, 7.56], [1.06, 5.38, 7.53], [3.81, 6.74, 8.81], [5.56, 4.64, 1.12], [5.56, 2.92, 8.42], [1.58, 2.29, 6.63], [2.62, 4.65, 3.62], [9.05, 5.05, 4.65], [7.77, 3.68, 4.37], [5.34, 2.2, 4.43], [0.85, 3.28, 8.56], [4.31, 0.91, 2.55], [7.15, 8.18, 6.28], [2.69, 0.31, 2.27], [2.06, 3.86, 5.82], [7.64, 7.45, 3.13], [4.95, 4.88, 2.68], [8.88, 0.96, 5.59], [8.3, 4.82, 3.03], [1.22, 1.13, 0.21], [1.73, 8.81, 4.72], [6.41, 1.55, 6.59], [7.53, 0.19, 1.6], [5.69, 0.61, 9.0], [1.07, 6.72, 3.2], [8.41, 4.27, 0.53], [8.01, 1.85, 8.82], [4.52, 9.14, 5.08], [4.25, 3.26, 2.52], [5.04, 4.12, 5.62], [7.32, 0.73, 4.16], [5.67, 7.72, 1.25], [0.36, 7.71, 6.72], [8.67, 8.58, 8.52], [5.69, 5.52, 6.54], [7.6, 6.26, 8.15], [7.98, 2.51, 2.19], [3.28, 6.65, 2.0], [1.86, 5.84, 0.51], [2.49, 2.19, 4.1], [1.03, 8.02, 1.2]], "C": [[6.73, 6.84, 1.91], [1.53, 4.84, 4.74], [7.96, 4.47, 5.71], [6.57, 4.78, 3.62], [8.74, 6.34, 3.57], [1.75, 6.74, 1.83], [3.72, 5.74, 3.15], [5.96, 4.33, 8.93], [4.06, 2.91, 8.05], [2.68, 2.51, 5.59], [6.56, 5.17, 7.82], [8.81, 3.81, 1.93], [0.68, 1.1, 6.9], [7.75, 2.24, 3.73], [4.14, 0.5, 8.91], [2.05, 0.75, 3.58], [0.08, 0.81, 8.27], [4.66, 7.58, 4.97], [0.94, 1.74, 3.27], [1.68, 3.93, 7.36], [8.49, 5.78, 0.21], [8.46, 3.37, 8.41], [0.9, 8.99, 6.0], [1.96, 9.14, 0.94], [7.28, 0.53, 5.76], [8.06, 7.59, 7.44], [9.07, 1.71, 4.2], [4.11, 5.04, 6.45]], "N": [[8.75, 8.17, 0.84], [6.45, 1.67, 8.17], [3.11, 5.49, 8.94], [2.02, 7.32, 4.35], [6.27, 8.94, 0.84], [4.37, 2.08, 1.65], [2.97, 3.33, 3.22], [7.84, 1.56, 1.18], [7.56, 8.9, 3.11], [1.43, 2.53, 0.56], [4.16, 7.41, 1.02], [4.15, 0.53, 6.37], [1.14, 6.49, 6.64], [4.83, 0.93, 3.94], [4.03, 7.45, 7.6], [0.7, 5.73, 8.9], [5.43, 2.51, 5.9]]}}, "density": {"method": "It's an input.", "g_per_cm3": 2.53}, "pressure": {"method": "The static pressure at that density, in r²SCAN+rVV10 by our DFT code.", "known_error": "It was within 1.5 GPa of VASP's in 19 films. It depends on the quench, and isn't a prediction of a deposited film's stress.", "gpa": 2.3}, "thermal_conductivity": {"method": "Calculated by the harmonic theory of Allen and Feldman, in r²SCAN+rVV10 without spin, by our plane-wave PAW DFT code. That relaxed the cell's atoms again at its volume, to 0.003 eV/Å, and found its force constants by perturbation theory, at 500 eV and the k-point (¼, ¼, ¼). They were interpolated to 4×4×4 wavevectors, with the long-ranged forces of the Born charges. A mode's diffusivity sums its couplings to the others by the heat flux, and we gave that sum's delta function a Gaussian's standard deviation of 2.4 meV, which is four spacings of the lower half of the modes. The modes have Bose–Einstein statistics, and the structure is frozen at every temperature. Anharmonicity, the long free paths of sound waves, any electrons' heat and a film's interfaces are left out.", "known_error": "It failed its check, and can read far too low. For 17 films of silicon nitride, silicon and carbon at room temperature, it gave a median 0.7 of the measured value, and 0.4 to 1.0 for eight in ten. It told them apart no better than one constant does. Hydrogenated silicon came out at a third of the measured value, and a bulk diamond-like carbon at under a tenth. Three carbon films read 0.8 to 1.5 at room temperature, and 0.4 to 0.9 at 100 K.", "cautions": ["Some of these results are doubtful; see the notes after them."], "at_300_k_w_per_m_k": 1.89, "along_x_y_and_z_at_300_k_w_per_m_k": [1.35, 2.13, 2.18], "by_temperature_w_per_m_k": {"100 K": 0.474, "150 K": 0.874, "200 K": 1.26, "250 K": 1.61, "300 K": 1.89, "400 K": 2.3, "500 K": 2.56, "600 K": 2.73}, "notes_on_the_results": {"cautions": ["In this cell, halving or doubling the Gaussian changes the value at 100 K by 29%."]}}, "dielectric_response": {"method": "Perturbation theory in r²SCAN+rVV10 by our DFT code, on a shifted 2×2×2 mesh, with the ions' part from the harmonic modes at Γ. One soft mode can dominate that part in a cell.", "known_error": "These weren't checked against measurements, and defect levels in a quenched cell's gap can inflate them. In 16 cells the electronic constant was a median 7% above that of a method in VASP, and the static one 11%.", "electronic_dielectric_constant": 8.17, "static_dielectric_constant": 12.2, "mean_born_charges_e": {"B": 1.63, "C": -1.69, "N": -2.49}}, "run_times": ["r²SCAN+rVV10 relaxation, perturbation theory with a field and Allen–Feldman sums in our DFT code (100 atoms): 338 s on 16 vCPUs (AMD EPYC)."]}